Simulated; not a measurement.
{"formula": "HfGeO4", "space_group": "I4_1/a", "property": "the elastic constants, and the bulk, shear and Young's moduli, in a hybrid", "method": {"name": "small strains in a hybrid, starting from the crystal as relaxed in B3LYP", "program": "dft", "run_in": "B3LYP", "as_run": ["The DFT code strained the relaxed crystal in B3LYP. Its stresses are corrected for a coarse k-mesh by runs of r²SCAN."], "in_general": "The crystal is strained slightly along each independent direction, in the hybrid that relaxed it and its own magnetic order. Each cell's atoms are relaxed on a coarse k-mesh, and r²SCAN's change of stress on a fine one corrects for that, except in a magnetic or correlated insulator, or where a strain nearly closes r²SCAN's gap. The moduli are Hill's means at 0 K. The DFT code relaxes the crystal and each strained cell's atoms, and gives the stresses. Our own scripts combine them and fit the constants."}, "notes": ["The DFT code strained the relaxed crystal in B3LYP. Its stresses are corrected for a coarse k-mesh by runs of r²SCAN."], "values": {"bulk_modulus_in_GPa": 223, "shear_modulus_in_GPa": 101, "Young's_modulus_in_GPa": 264}, "structure": {"origin_choice": 2, "cell": {"a": 4.888, "c": 10.633}, "sites": [["Hf", "4a", 0, 0.25, 0.125], ["Ge", "4b", 0, 0.25, 0.625], ["O", "16f", 0.1714, 0.0185, 0.2943]], "relaxed_in": "B3LYP", "starting_structure": "a measured one from the Crystallography Open Database"}, "notes_on_the_results": {"notes": ["Elastic constants in GPa (atoms relaxed under strains of about 1%, x along a and y in the plane of a and b): C₁₁ = 425, C₁₂ = 173, C₁₃ = 135, C₃₃ = 307, C₄₄ = 80.0, C₆₆ = 121, C₁₆ = 18.9.", "A polycrystal, by Hill's mean: bulk modulus 223 GPa, shear modulus 101 GPa, Young's modulus 264 GPa, Poisson's ratio 0.30.", "Held at the hybrid's lattice and not its own, and with its atoms relaxed, r²SCAN gives a bulk modulus of 212 GPa and a shear modulus of 96.5 GPa."]}, "run_times": {"this_calculation": ["r²SCAN relaxation in a fixed cell for the elastic constants (12 atoms, 144 k-points, 3 steps): 11 s on 4 vCPUs (AMD EPYC).", "r²SCAN relaxation in a fixed cell for the elastic constants, 4 runs (12 atoms, 144 k-points): from 8 s (4 steps) to 31 s (5 steps) on 16 vCPUs, summing to 67 s.", "B3LYP relaxation in a fixed cell for the elastic constants, 4 runs (12 atoms, 32 k-points): from 10 s (4 steps) to 39 s (3 steps) on 16 vCPUs, summing to 99 s.", "r²SCAN single point for the elastic constants, 8 runs (12 atoms): from 6 s (32 k-points) to 12 s (144 k-points) on 4 vCPUs (AMD EPYC), summing to 67 s.", "Together these used 49 vCPU-minutes."]}}